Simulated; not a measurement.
{"formula": "CsGaSe3", "space_group": "P2_1/c", "property": "point defect", "of": {"defect": "Br on Se's site", "site": ["Se", "4e", 0.5025, 0.6702, 0.6908]}, "method": {"name": "HSE06 supercell at one k-point, with the atoms held where r²SCAN+rVV10 left them after a search in PBEsol, and corrected for its size", "program": "VASP 6.6.1, with our DFT code for the band gap and the permittivities, and pydefect 0.10.1 for the correction"}, "notes": ["Charges from +1 to −1 were calculated, in a supercell of 60 atoms whose images lie 11.4 Å apart. There, at one mean-value k-point, away from Γ, VASP relaxed 14 defect structures with PBEsol, and then, with r²SCAN+rVV10, the best at each charge that the defect held. A relaxation stops, often at its first step in the second functional, once it is predicted to gain under 4 meV more in the first or 8 meV in the second, and that gain is counted. One that runs out of steps may have up to 50 meV left. The size correction (after Kumagai and Oba) uses a static permittivity of 6.8 to 10.6 by axis. Of three sites it is on the one that is lowest at a charge of +1, by 0.03 and 0.76 eV in PBEsol. Its other charges were started only there, and on another site its levels may differ.", "Only the nearest neighbours are listed, so longer bonds may be left out.", "The remaining notes are on the crystal's structure and ground state.", "The gap in r²SCAN+rVV10 is typically 20 to 30% too narrow, by our tests."], "caution": "Some of these results are doubtful; see the notes after them.", "values": {"host_band_gap_eV": 2.73, "stable_charges": [1, -1], "transition_levels": [{"charges": "+1/-1", "above_valence_band_eV": 1.25, "below_conduction_band_eV": 1.48}]}, "structure": {"cell": {"a": 7.633, "b": 12.934, "c": 6.677, "beta": 105.87}, "sites": [["Cs", "4e", 0.2432, 0.0803, 0.2081], ["Ga", "4e", 0.321, 0.7268, 0.3588], ["Se", "4e", 0.0508, 0.6757, 0.8632], ["Se", "4e", 0.2112, 0.5747, 0.153], ["Se", "4e", 0.5025, 0.6702, 0.6908]], "relaxed_in": "r²SCAN+rVV10", "starting_structure": "a measured one from the Crystallography Open Database"}, "ground_state": {"method": "r²SCAN+rVV10", "program": "our DFT code", "energy_above_hull_meV_per_atom": 5, "magnetic_order": "none"}, "notes_on_the_results": {"notes": ["VASP then ran HSE06 on three of the defect's structures and on the perfect cell, with the atoms held. Those are the states that were stable in r²SCAN or might become so, and the hybrid hasn't tested any other charge. The valence-band top is the perfect cell's highest level, moved by r²SCAN's step from its k-point to the true top, and the gap of 2.7 eV is HSE06's by our DFT code.", "As the Fermi level rises through the gap, the defect's charge goes from +1 to −1. (+1/−1) lies 1.25 eV above the valence-band top and 1.48 eV below the conduction-band bottom. It takes more than one electron at once (negative U), and there the charge 0 lies 0.16 eV higher.", "Counting from the valence-band top, the study from r²SCAN+rVV10's energies, in the same gap, has (+1/−1) at 1.16 eV.", "At a charge of +1, it has 2 Ga at 2.52 to 2.59 Å, where Se had 2 Ga at 2.40 Å. At a charge of −1, it has 1 Ga at 2.41 Å, where Se had 2 Ga at 2.40 Å (of which 1 Ga is now 3.99 Å away), and lies 0.6 Å off the site, and one Se atom has moved 1.1 Å towards the defect's site.", "HSE06 often makes so wide a gap too narrow, by a few tenths of an eV or, in the widest, by over 2 eV, so levels may lie further from one edge or both than is given, and one just inside the true gap may be missed."], "on_the_method": {"known_error": "Twenty donors' levels were 0.13 eV from measured ones on average, but the eight deeper than 0.1 eV were 0.3 off and the worst 1.2."}}, "run_times": {"this_property": ["Our DFT code, r²SCAN single point (20 atoms, 20 k-points): 20 s on 4 vCPUs (AMD EPYC).", "Our DFT code, r²SCAN single point (20 atoms, 60 k-points): 9 s on 16 vCPUs (AMD EPYC).", "Our DFT code, r²SCAN single point with band energies, 4 runs (20 atoms): from 15 s (20 k-points, bands at 27 k-points) to 37 s (40 k-points, bands at 4 k-points) on 16 vCPUs, summing to 91 s.", "Our DFT code, HSE06 single point with band energies (20 atoms, 18 k-points, bands at 3 k-points): 3.3 min on 32 vCPUs (Intel Xeon).", "Our DFT code, r²SCAN DFPT Γ-point phonons, permittivity and Born charges with their ground state (20 atoms, 32 k-points, further k-points of its own for the field's response): 3.2 min on 16 vCPUs (Intel Xeon).", "pydefect, finite-size charge corrections, 15 runs: 2 to 4 s each on 4 vCPUs, summing to 40 s.", "Its runs, timed or not, include those on the perfect crystal, and the semilocal search for the defect's structures."]}}